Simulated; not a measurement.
{"formula": "Zr2TiN3", "space_group": "Immm", "property": "optical response and colour of a metal", "method": {"name": "r²SCAN", "program": "dft", "known_error": "In our tests on 21 metals, its reflectance near 633 nm missed the measured one by 4 percentage points in the median, but by 19 to 28 in copper, TiN and AuAl₂, and in an earlier test by 38 in VN."}, "notes": ["The spectrum is that of independent particles, without local fields or spin–orbit coupling. The free electrons' damping isn't calculated, but taken as 0.1 eV. The transitions between bands are smeared by 0.1 eV, and their lifetimes, which would smooth peaks and dips, are left out.", "A reflectance is a flat surface's at normal incidence, and the colour is that of its mirror reflection in daylight. They and ε are means over polarisations. The film is free-standing and has that mean ε, and the sunlight is AM1.5G. The sphere is far smaller than the wavelength, and a value for a range is a mean over photon energy.", "The lowest plasmon is taken as the first energy at which ε₁ rises through zero with an ε₂ under 2, or under 5 if that zero is sharp. The strongest peak of energy loss can lie far higher. Over 8 eV ε₁ often grazes zero, so the plasmon can be many eV wide, and another zero could have counted. Its energy hasn't been tested against measurement."], "values": {"unscreened_plasma_energy_of_free_electrons_eV": 7.55, "least_unscreened_plasma_energy_over_polarisations_eV": 7.16, "polarisation_of_plasmon_and_onset": "along b", "lowest_plasmon_eV": 15.12, "interband_onset_eV": null, "reflectance_percent": {"450 nm": 46, "550 nm": 73, "633 nm": 84, "650 nm": 86}, "permittivity_at_633_nm": {"ε1": -10, "ε2": 3.1}, "interband_ε2": {"0.5 eV": 37, "0.75 eV": 9.4, "1 eV": 4.8, "1.25 eV": 3.5, "1.5 eV": 2.9, "2 eV": 2.4, "3 eV": 2.0, "5 eV": 5.7}, "plasmonic_quality_−ε1/ε2_at_633_nm": 3.2, "colour_CIELAB": {"L*": 89, "a*": -2, "b*": 23, "C*": 23}, "sunlight_absorbed_by_an_opaque_piece_percent": 21, "daylight_through_a_10_nm_film_percent": 63, "width_of_hyperbolic_range_eV": 0.0, "absorption_of_a_small_sphere_in_water_um2_per_um3": {"400 to 700 nm": 54, "700 to 1350 nm": 1.5}, "mean_interband_ε2_from_800_to_2500_nm": 7.9}, "structure": {"cell": {"a": 3.17, "b": 4.494, "c": 9.503}, "sites": [["Zr", "4i", 0, 0, 0.3354], ["Ti", "2a", 0, 0, 0], ["N", "2d", 0.5, 0, 0.5], ["N", "4j", 0.5, 0, 0.1604]], "relaxed_in": "r²SCAN", "starting_structure": "a calculated one from the Alexandria database"}, "ground_state": {"method": "r²SCAN", "program": "dft", "energy_above_hull_meV_per_atom": 63, "magnetic_order": "none"}, "notes_on_the_results": {"notes": ["The free electrons' plasma energy is 7.55 eV (7.5 along a, 8.0 along b and 7.2 along c). The plasmon is given for light polarised along b, where the crystal conducts best. That polarisation's ε₁ first rises through zero at 3.13 eV, but with an ε₂ of 2.2 that is too damped to count as a plasmon. With such a loss a zero counts only if its width is under a fifth of its energy, and this one's width is 0.73 eV. The lowest zero that is sharp, or has little loss, is the plasmon at 15.12 eV. By axis, the lowest plasmons are: 3.09 eV along a, none under 8 eV (a zero at 3.13 eV is too damped) along b and none under 8 eV (a zero at 3.09 eV is too damped) along c.", "For light polarised along b, the ε₂ of the transitions between bands is already over 1 at 0.3 eV, the lowest energy that is looked at, so no onset is given. A clear window, in which it stays under 1 just above the plasmon, is looked for only where the plasmon lies under 5 eV.", "At 633 nm, depending on the polarisation, it reflects 86% along a, 79% along b and 87% along c, a contrast of 8 points.", "Between 0.5 and 5 eV, a small sphere of it in water absorbs with its most prominent peak at 2.57 eV, where its cross-section for each volume is 108 μm² per μm³ and ε is −3.2 + 2.2i for the polarisation that absorbs most. The sphere's plasmon needs ε₁ near −3.5 and a small ε₂."]}, "run_times": {"this_property": ["r²SCAN single point with independent-particle optics (6 atoms, 960 k-points, 38 empty bands): 14 min on 4 vCPUs (AMD EPYC)."]}}